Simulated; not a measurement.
{"formula": "La12Cu5In", "space_group": "Immm", "property": "magnetic ground state among collinear orders", "method": {"name": "r²SCAN", "program": "dft", "known_error": "On metals with no moment on V to Ni or in an f shell in our tests, it told rightly whether a magnet has a net moment or is an antiferromagnet in 4 of 7, gave moments to 7 of 18 that have no magnetic order, and made weak magnets' moments several times too large. Its competing phases and elements may have used any of our builds. Put on one zero, their energies agreed within 0.13 meV per atom in nine of ten, but about one magnetic run in fifty ended in another state."}, "notes": ["The moments are spins alone, and a site's is that within a sphere whose radius is about 0.4 of its atom's shortest bond.", "A label such as La1 counts that element's sites, in the structure's order.", "This is the lowest state found from eight collinear starts."], "caution": "Some of these results are doubtful; see the notes after them.", "values": {"magnetic_order": "ferromagnetic", "kind_of_order_is_decided_in_this_method": false, "net_moment_μB_per_formula_unit": 0.61, "magnetisation_T": 0.013, "site_moments_μB": {"La1": 0.04}, "spin_polarisation_at_fermi_level_percent": -3}, "structure": {"cell": {"a": 9.473, "b": 10.221, "c": 11.167}, "sites": [["La", "8l", 0, 0.1869, 0.2154], ["La", "8m", 0.307, 0, 0.3246], ["La", "8n", 0.2922, 0.1813, 0], ["Cu", "2a", 0, 0, 0], ["Cu", "4g", 0, 0.3608, 0], ["Cu", "4j", 0.5, 0, 0.1158], ["In", "2c", 0.5, 0.5, 0]], "relaxed_in": "r²SCAN", "starting_structure": "a calculated one from the Alexandria database"}, "ground_state": {"method": "r²SCAN", "program": "dft", "energy_above_hull_meV_per_atom": 29}, "notes_on_the_results": {"notes": ["Its moments are too faint for the states to be ranked, so the kind of order isn't decided.", "The polarisation is averaged over about 0.1 eV, and is negative since it favours the minority spin.", "DFT often gives a metal weak moments that the real one lacks, so this one's may not be real."]}}